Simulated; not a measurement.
{"formula": "ZnCoGeO4", "space_group": "P4_122", "property": "band gap", "method": {"name": "HSE06, without phonons or spin–orbit coupling", "program": "dft", "known_error": "In our tests on 44 magnetic insulators of 3d metals, HSE06 missed the measured gap, mostly an edge of absorption, by 0.7 eV on average, and was usually too wide."}, "notes": ["Whether the gap is direct is judged in the zone of the magnetic cell, which is twice as large as the crystal's primitive cell and folds its bands.", "Excitations within a partly filled d shell can absorb light far below this gap.", "The remaining notes are on the crystal's structure and ground state.", "r²SCAN+U can choose the wrong magnetic order, or give one to a crystal that really has none."], "values": {"band_gap_eV": 3.09, "gap_type": "indirect, but nearly direct", "least_direct_gap_eV": 3.1, "sizes_of_the_largest_moments_within_atomic_spheres_μB": {"Co": 2.6}}, "structure": {"cell": {"a": 5.949, "c": 8.215}, "sites": [["Zn", "4c", 0.2511, 0.2511, 0.375], ["Co", "4a", 0, 0.2462, 0], ["Ge", "4b", 0.5, 0.2477, 0], ["O", "8d", 0.0321, 0.2724, 0.7473], ["O", "8d", 0.2709, 0.4794, 0.982]], "relaxed_in": "r²SCAN+U (U = 2.3 eV on Co)", "starting_structure": "a calculated one from the Open Quantum Materials Database"}, "ground_state": {"method": "r²SCAN+U", "program": "dft", "energy_above_hull_meV_per_atom": 0, "band_gap_eV": 2.18, "magnetic_order": "antiferromagnetic"}, "run_times": {"this_property": ["HSE06 single point with band energies (56 atoms, 8 k-points, bands at 2 k-points, spin-polarised): 69 s on 32 vCPUs (AMD EPYC)."]}}